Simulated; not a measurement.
{"formula": "Na3Sc2RhO6", "space_group": "C2/m", "property": "refractive index and optical absorption", "method": {"name": "r²SCAN by independent particles, moved to HSE06's gap, without excitons, local fields, phonons or spin–orbit coupling", "program": "dft", "known_error": "In our tests on 54 crystals with direct gaps over 1.2 eV, it missed the refractive index measured below the gap by 3% on average, while Abbe numbers were about a quarter too high, and absorption near the edge was often only half the measured."}, "notes": ["If this gap lies between the filled and the empty d levels of Rh, excitations within that shell can absorb light far below it.", "The onsets share the error of HSE06's gap. In our tests on 13 compounds of Ru, Rh or Os without moments, to which it gave under 2.3 eV, HSE06's gap was always wider than the measured one, by 0.35 eV on average.", "Coordinates of k are in the reciprocal axes of the conventional cell.", "The remaining notes are on the crystal's structure and ground state.", "In our tests on compounds of Rh, Ir, Pd, Pt or Au with oxygen or a halogen, the gap in r²SCAN was typically 30 to 50% narrower than HSE06's, which may itself be too wide."], "values": {"refractive_index_at_long_wavelengths": 1.98, "electronic_permittivity": 3.94, "refractive_index_at_589_nm": 2.03, "refractive_index_at_589_nm_by_polarisation": {"perpendicular to the ab plane": 1.91, "along a": 2.09, "along b": 2.09}, "birefringence_at_long_wavelengths": 0.162, "birefringence_at_589_nm": 0.183, "abbe_number": 28, "onset_of_direct_absorption_at_1_per_μm_eV": 4.14, "onset_above_band_gap_eV": 0.16, "onset_of_direct_absorption_at_10_per_μm_eV": 4.23, "direct_absorption_at_589_nm_per_μm": 0, "efficiency_of_an_ideal_solar_cell_0.5_μm_thick_by_direct_absorption_percent": 0.0}, "structure": {"cell": {"a": 5.372, "b": 9.297, "c": 5.687, "beta": 108.25}, "sites": [["Na", "2a", 0, 0, 0], ["Na", "4g", 0, 0.3378, 0], ["Sc", "4h", 0, 0.1669, 0.5], ["Rh", "2d", 0, 0.5, 0.5], ["O", "4i", 0.237, 0, 0.7079], ["O", "8j", 0.2355, 0.3341, 0.7092]], "relaxed_in": "r²SCAN", "starting_structure": "a calculated one from the Alexandria database"}, "ground_state": {"method": "r²SCAN", "program": "dft", "energy_above_hull_meV_per_atom": 8, "magnetic_order": "none"}, "notes_on_the_results": {"notes": ["Every transition is moved up by 1.56 eV, which makes the least direct gap 4.08 eV, as in HSE06. The band gap in HSE06 is 3.98 eV, and without phonons nothing is absorbed between the two.", "The transition across r²SCAN's least direct gap, at a point near k = (0.21, 0.78, 0.32), is forbidden or nearly so: its Kane energy 2|p|²/m is under 0.01 eV. The first transition at that point whose mean Kane energy is 1 eV or more lies 2.32 eV higher.", "The polarisations' onsets lie close together: their spread, from where one reaches 1 per μm to where all do, is 0.06 eV.", "Up to 11 eV, the mean ε₂, smoothed by 0.1 eV, has peaks of 1.6 at 4.3 eV, 6.7 at 6.5 eV, 6.3 at 7.9 eV and 3.4 at 9.7 eV."]}, "run_times": {"this_property": ["HSE06 single point with band energies (12 atoms, 84 k-points, bands at 9 k-points): 12 s on 16 vCPUs (AMD EPYC).", "r²SCAN single point with independent-particle optics (12 atoms, 135 k-points, 98 bands, k·p interpolation between the k-points): 54 s on 4 vCPUs (AMD EPYC).", "r²SCAN single point with independent-particle optics (12 atoms, 135 k-points, 1 k-point for the optics, 34 empty bands): 15 s on 4 vCPUs (AMD EPYC).", "Together these used 7.8 vCPU-minutes."]}}